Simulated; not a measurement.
{"property": "energy of a planar fault", "host": "ZnSe", "host_structure": "zinc-blende", "fault": "intrinsic stacking fault on (1 1 1)", "condition": "2×10²⁰ free electrons per cm³", "series": ["The intrinsic stacking fault on (1 1 1) in zinc-blende ZnSe, by free carriers"], "definition": "The energy is the excess over the perfect crystal, for each unit of the fault's area. The carriers have a uniform background of opposite charge in place of dopants, in the neutral crystal's lattice. The smearing weakens their binding, and a deep level can draw only on the carriers of this short cell.", "method": "r²SCAN, with plane waves and PAW, in a periodic cell of 28 atoms with no vacuum, and one fault in its 46 Å. The stacking defines the structure, so none was searched for. The atoms and the cell relaxed along the normal, keeping the threefold symmetry. The plane waves faded out smoothly about a cutoff of 450 eV, with Gaussian smearing of 0.1 eV, and energies are taken to zero width. It was relaxed on 13×13×1 k-points, and its energy is on 25×25×2. The DFT code's search for lower electronic states ran on each final structure, and included magnetic ones. HSE06, PBEsol and LDA repeated it as single points on r²SCAN's structures, at 300, 300 and 300 eV. The structures were scaled by 0.994 for PBEsol and 0.983 for LDA, which brings the pure host to that functional's own volume. HSE06 took the coarser mesh, and its energies add r²SCAN's change from that to the finer one. There is no spin–orbit coupling, and no vibration or temperature. Neighbours are listed out to 2.99 Å, or to 1.22 times the nearest one's distance if that is more.", "known_errors": "Against measured intrinsic, I2 and single Shockley faults in 20 semiconductors, the median error was 10% (6 mJ/m²) in r²SCAN, 11% in HSE06, 18% in PBEsol and 29% in LDA. r²SCAN missed by a factor of 1.7 to 4.6 in ZnO, where it was low, and in GaN, InN, BeO, ZnS and ZnSe, where it was high. Other stackings' energies weren't checked. Cells half as long again moved 14 faults' energies by 1.2 mJ/m² (0.5%) on average, and at most by 9 (2.5%). The effect of strain or of carriers hasn't been checked against measurements.", "fault_energy_mJ_per_m2": {"r2SCAN": 21.2, "HSE06": 15.2, "PBEsol": 21.8, "LDA": 25.2}, "agreement": "The methods agree on the sign. They span 10, or 48% of their mean size.", "at_the_fault_r2SCAN": {"energy_for_each_cell_of_the_plane_meV": 18.4, "area_of_that_cell_ang2": 13.9, "on_the_coarser_mesh_mJ_per_m2": 20.2, "expansion_along_the_normal_ang": 0.025, "layers_by_cubic_or_hexagonal_stacking": "cccccchhcccccc", "nearest_inequivalent_atoms": [{"element": "Se", "height_ang": -3.69, "stacking": "cubic", "neighbours_ang": "4 Zn at 2.455", "bader_charge_e": -0.84}, {"element": "Zn", "height_ang": -2.87, "stacking": "hexagonal", "neighbours_ang": "3 Se at 2.455, 1 Se at 2.460", "bader_charge_e": 0.83}, {"element": "Se", "height_ang": -0.41, "stacking": "hexagonal", "neighbours_ang": "4 Zn at 2.457", "bader_charge_e": -0.85}, {"element": "Zn", "height_ang": 0.41, "stacking": "hexagonal", "neighbours_ang": "4 Se at 2.457", "bader_charge_e": 0.84}, {"element": "Se", "height_ang": 2.87, "stacking": "hexagonal", "neighbours_ang": "4 Zn at 2.456", "bader_charge_e": -0.84}, {"element": "Zn", "height_ang": 3.69, "stacking": "cubic", "neighbours_ang": "4 Se at 2.454", "bader_charge_e": 0.84}]}, "perfect_crystal_r2SCAN": {"space_group": "F-43m (216)", "unstrained_cell_to_which_the_indices_refer": {"a_ang": 5.667, "b_ang": 5.667, "c_ang": 5.667, "alpha": 90.0, "beta": 90.0, "gamma": 90.0}, "bulk_modulus_at_fixed_shape_and_sites_GPa": 65, "unstrained_gap_eV": 1.88, "atoms": [{"element": "Se", "neighbours_ang": "4 Zn at 2.454", "bader_charge_e": -0.84}, {"element": "Zn", "neighbours_ang": "4 Se at 2.454", "bader_charge_e": 0.83}]}, "structure_r2SCAN": {"space_group": "P3m1 (156)", "cell_ang": [[4.007, 0.0, 0.0], [2.003, 3.47, 0.0], [0.0, 0.0, 45.828]], "atoms_ang": ["Zn 0.000 0.000 -0.013", "Se 0.000 0.000 2.441", "Zn 4.007 2.313 3.259", "Se 4.007 2.313 5.713", "Zn 2.003 1.157 6.530", "Se 2.003 1.157 8.984", "Zn 0.000 0.000 9.802", "Se 0.000 0.000 12.256", "Zn 4.007 2.313 13.074", "Se 4.007 2.313 15.528", "Zn 2.003 1.157 16.345", "Se 2.003 1.157 18.800", "Zn 0.000 0.000 19.622", "Se 0.000 0.000 22.082", "Zn 2.003 1.157 22.907", "Se 2.003 1.157 25.366", "Zn 0.000 0.000 26.186", "Se 0.000 0.000 28.638", "Zn 4.007 2.313 29.457", "Se 4.007 2.313 31.910", "Zn 2.003 1.157 32.728", "Se 2.003 1.157 35.182", "Zn 0.000 0.000 36.000", "Se 0.000 0.000 38.453", "Zn 4.007 2.313 39.271", "Se 4.007 2.313 41.725", "Zn 2.003 1.157 42.543", "Se 2.003 1.157 44.997"]}, "run_times": ["r²SCAN relaxation of the perfect crystal, in the DFT code (2 atoms): 9 s on 8 vCPUs (AMD EPYC).", "r²SCAN relaxation of a fault, with single points of it and of the perfect crystal, in the DFT code (28 atoms): 928 s on 16 vCPUs (AMD EPYC).", "HSE06 single points on r²SCAN's structures, in the DFT code (28 atoms): 1,415 s on 16 vCPUs (Intel Xeon 6975P-C).", "PBEsol search for the perfect crystal's volume, in the DFT code (2 atoms): 4 s on 8 vCPUs (AMD EPYC).", "PBEsol single points on r²SCAN's structures, in the DFT code (28 atoms): 1,530 s on 16 vCPUs (Intel Xeon).", "LDA search for the perfect crystal's volume, in the DFT code (2 atoms): 4 s on 8 vCPUs (AMD EPYC).", "LDA single points on r²SCAN's structures, in the DFT code (28 atoms): 415 s on 16 vCPUs (AMD EPYC 9755)."]}